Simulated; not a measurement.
{"formula": "SrNbF6", "space_group": "R-3m", "property": "refractive index and optical absorption", "method": {"name": "r²SCAN by independent particles, moved to HSE06's gap, without excitons, local fields, phonons or spin–orbit coupling", "program": "dft", "known_error": "We have no test on magnets, and in our tests on 54 other crystals with direct gaps over 1.2 eV, it missed the refractive index measured below the gap by 3% on average."}, "notes": ["The onsets share the error of HSE06's gap. In our one test on a magnet of a 4d or 5d metal HSE06's gap was about 2 eV wider than the measured one, and in 44 magnetic insulators of 3d metals it missed by 0.7 eV on average.", "Coordinates of k are in the reciprocal axes of the conventional cell.", "The remaining notes are on the crystal's structure and ground state.", "r²SCAN can choose the wrong magnetic order, or give one to a crystal that really has none."], "caution": "Some of these results are doubtful; see the notes after them.", "structure": {"cell": {"a": 6.337, "c": 14.621}, "sites": [["Sr", "3a", 0, 0, 0], ["Nb", "3b", 0, 0, 0.5], ["F", "18h", 0.1524, 0.8476, 0.5728]], "relaxed_in": "r²SCAN", "starting_structure": "a calculated one, made by putting other elements into a structure from the Materials Project or the Crystallography Open Database and relaxing it with the learned potential PET-OMat"}, "values": {"refractive_index_at_long_wavelengths": 1.4, "electronic_permittivity": 1.95, "refractive_index_at_589_nm": 1.43, "refractive_index_at_589_nm_by_polarisation": {"across c": 1.43, "along c": 1.42}, "birefringence_at_long_wavelengths": 0.008, "birefringence_at_589_nm": 0.014, "abbe_number": null, "onset_of_direct_absorption_at_1_per_μm_eV": 2.38, "onset_above_band_gap_eV": 0.1, "onset_of_direct_absorption_at_10_per_μm_eV": 7.24, "direct_absorption_at_589_nm_per_μm": 0, "efficiency_of_an_ideal_solar_cell_0.5_μm_thick_by_direct_absorption_percent": 2.5}, "ground_state": {"method": "r²SCAN", "program": "dft", "energy_above_hull_meV_per_atom": 62, "magnetic_order": "ferromagnetic", "kind_of_order_is_decided_in_this_method": false}, "notes_on_the_results": {"notes": ["Every transition is moved up by 1.54 eV, which makes the least direct gap 2.38 eV, as in HSE06. The band gap in HSE06 is 2.27 eV, and without phonons nothing is absorbed between the two.", "The transition across r²SCAN's least direct gap, at the zone-boundary point k = (0, 0.5, 1), is forbidden or nearly so: its Kane energy 2|p|²/m is under 0.01 eV. No transition at that point up to 3.0 eV higher has a mean Kane energy of 1 eV.", "Up to 9 eV, the mean ε₂, smoothed, has peaks of 0.22 at 7.3 eV and 2.4 at 8.7 eV.", "The mean index doesn't rise from 656 nm to 486, where it is 1.42 and 1.34, so it has no Abbe number.", "Sunlight (AM1.5G) offers 9.4 mA/cm² above the band gap of 2.27 eV, of which a film 500 nm thick on a mirror, with no reflection at its front, absorbs 1.4 by direct transitions. With only the radiative loss of a perfect absorber with that gap, a film's efficiency would be 2.5%. That is as uncertain as the absorption near the edge.", "The shift exceeds the gap that it corrects, so the strength of the absorption near the edge is uncertain. Where that absorption is strong, the index is uncertain too, even at long wavelengths. In a magnet one shift for all transitions is crude, and those within an ion's own shell, which colour many such crystals, are missing.", "The remaining notes are on the crystal's structure and ground state.", "The crystal's relaxation began in space group R-3 with 8 atoms in the primitive cell, and ended within 0.03 Å of the higher symmetry of space group R-3m.", "The magnetic order is undecided, since the lowest states are too close to rank with confidence.", "The gap depends on the order: in r²SCAN and on the same k-points, another state, with opposed spins and no net moment, has a gap that is 0.07 eV wider.", "Without a U, the gap in r²SCAN of a compound with moments on an open d shell can be several times too narrow."]}, "run_times": {"this_property": ["HSE06 single point with band energies (8 atoms, 50 k-points, bands at 3 k-points, spin-polarised): 23 s on 16 vCPUs (AMD EPYC).", "r²SCAN single point with independent-particle optics, 2 runs (8 atoms, 6×6×6 k-mesh, spin-polarised): 23 s (1 k-point for the optics, 22 empty bands) and 5.8 min (43 empty bands) on 4 vCPUs (AMD EPYC).", "Together these used 31 vCPU-minutes."]}}